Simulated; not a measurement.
{"formula": "TlI", "space_group": "Pm-3m", "property": "Seebeck coefficient against doping and temperature", "of": {"carriers": "electrons"}, "method": {"name": "Boltzmann equation at a constant relaxation time, on r²SCAN's bands with spin–orbit coupling and without rVV10", "program": "The DFT code and BoltzTraP2 26.3.1", "known_error": "In our only tests with gaps over 1 eV in r²SCAN, on three oxides and TiCoSb, whose gaps reach 2.2 eV, it fell short of all 14 measured coefficients, typically by a third."}, "notes": ["BoltzTraP2 interpolated the bands from 249 k-points that symmetry leaves distinct, and misses further points near the edges by about 1 meV.", "Each mass is that of one parabolic band with as many electrons and the same conductivity or Seebeck coefficient. Those are of the electrons alone, and count the undoped crystal's own among them.", "While one sign of carrier conducts, the coefficient depends on how the relaxation time changes with energy, and not on its length. The second set of values has scattering in proportion to the density of states, which in doped crystals missed measurements by more, nearly always falling short, and sometimes had the wrong sign.", "The highest power factor is sought among the dopings of 10¹⁷ to 10²¹ per cm³ that give the coefficient the carriers' own sign, and leave the Fermi level within 0.5 eV of the gap.", "Doping only moves the Fermi level in the static crystal's bands, which is crude at 10²¹ per cm³. Phonon drag and polarons are left out, and whether the crystal can be so doped or so heated isn't calculated.", "The remaining notes are on the crystal's structure and ground state.", "A real form can lie above another if it is made at high pressure or temperature. DFT can also misrank two forms, as r²SCAN puts rutile above anatase, and hcp Co above bcc.", "Without spin–orbit coupling, the gap in r²SCAN+rVV10 of a halide of Tl or Pb is typically about 10% too narrow.", "With spin–orbit coupling a gap in r²SCAN+rVV10 is usually too narrow, so it needn't be nearer the real one than the gap without."], "caution": "Some of these results are doubtful; see the notes after them.", "values": {"net_doping_per_cm3": [1e+18, 1e+19, 1e+20, 1e+21], "seebeck_coefficient_microvolt_per_K": {"300 K": [-327, -147, -41, null], "600 K": [-418, -227, -80, null], "900 K": [-454, -280, -116, null]}, "seebeck_coefficient_with_scattering_by_density_of_states_microvolt_per_K": {"300 K": [-277, -106, -19, null], "600 K": [-365, -177, -42, null], "900 K": [-414, -224, -67, null]}, "conductivity_over_relaxation_time_1e18_per_ohm_m_s": {"300 K": [0.1, 0.97, 8.3, null], "600 K": [0.094, 0.92, 8.1, null], "900 K": [0.092, 0.87, 7.9, null]}, "undoped_seebeck_coefficient_microvolt_per_K": {"600 K": -306, "900 K": -193}, "undoped_seebeck_coefficient_with_scattering_by_density_of_states_microvolt_per_K": {"600 K": -840, "900 K": -551}, "undoped_conductivity_over_relaxation_time_1e18_per_ohm_m_s": {"600 K": 0.0004, "900 K": 0.022}, "undoped_carriers_of_each_sign_per_cm3": {"600 K": 3100000000000000.0, "900 K": 1.8e+17}, "fermi_level_above_the_conduction_band_bottom_eV": {"300 K": [-0.03, 0.05, 0.26, null], "600 K": [-0.12, 0.01, 0.25, null], "900 K": [-0.23, -0.05, 0.23, null]}, "conductivity_mass_in_electron_masses": {"300 K": [0.28, 0.29, 0.34, null], "600 K": [0.3, 0.31, 0.35, null], "900 K": [0.32, 0.32, 0.36, null]}, "seebeck_mass_in_electron_masses": {"300 K": [0.27, 0.27, 0.3, null], "600 K": [0.28, 0.28, 0.3, null], "900 K": [0.29, 0.29, 0.31, null]}, "highest_power_factor_over_relaxation_time_1e10_W_per_m_K2_s": {"300 K": 2.1, "600 K": 5.8, "900 K": 11}, "doping_at_that_power_factor_per_cm3": {"300 K": 1e+19, "600 K": 4e+19, "900 K": 8e+19}, "seebeck_coefficient_at_that_power_factor_microvolt_per_K": {"300 K": -134, "600 K": -134, "900 K": -131}, "gap_of_these_bands_eV": 1.03}, "structure": {"cell": {"a": 4.186}, "sites": [["Tl", "1a", 0, 0, 0], ["I", "1b", 0.5, 0.5, 0.5]], "relaxed_in": "r²SCAN+rVV10", "starting_structure": "a calculated one from the Materials Project"}, "ground_state": {"method": "r²SCAN+rVV10", "program": "dft", "energy_above_hull_meV_per_atom": 9, "magnetic_order": "none"}, "notes_on_the_results": {"notes": ["The undoped crystal's own electrons and holes change the coefficient by 10 μV/K or more up to 10¹⁸ per cm³ at 900 K, and the second set's often at heavier doping and lower temperature too. Those values hang on the gap, and on giving electrons and holes the same relaxation time. r²SCAN usually makes a gap too narrow. HSE06 gives these bands a gap of 1.26 eV.", "The bands have a gap of 1.03 eV, against a gap of 1.93 eV without spin–orbit coupling.", "Within 0.3 eV of their bottom, the conduction bands have minima at R (one valley). Valleys with a barrier of under 15 meV between them count as one.", "The undoped values hang on the gap, and the coefficient above all on the assumption that electrons and holes have the same relaxation time. At 600 K they hold only for a perfect crystal, since a real one's defects can outnumber so few carriers. At 600 K the coefficient can be tens of μV/K off, since the sums count no state over 18 kT from the Fermi level. At 300 K the gap is too wide for the sums to give them.", "A null Seebeck coefficient at one doping is where the Fermi level would lie over 0.5 eV beyond the gap, which wasn't calculated.", "The remaining notes are on the crystal's structure and ground state.", "The crystal lies 9 meV per atom above another structure of this formula, a measured one (COD 9008981) in space group Cmcm."]}, "run_times": {"this_property": ["r²SCAN single point, 2 runs (2 atoms): 2 s (128 k-points) and 3 s (500 k-points) on 4 vCPUs.", "r²SCAN single point with band energies, 3 runs (2 atoms, 128 k-points): from 3 s (bands at 50 k-points) to 4 s (bands at 7 k-points) on 4 vCPUs, summing to 11 s.", "r²SCAN+SOC single point with band energies, 3 runs (2 atoms, 128 k-points): from 5 s (bands at 28 k-points) to 11 s (bands at 115 k-points) on 4 vCPUs (AMD EPYC), summing to 26 s.", "BoltzTraP2, band interpolation and Boltzmann transport (2 atoms, 6 bands, 249 irreducible k-points): 5 s on 4 vCPUs (AMD EPYC).", "BoltzTraP2, band interpolation and search for valleys (2 atoms, 6 bands, 249 irreducible k-points): 3 s on 4 vCPUs (Intel Xeon).", "Together these used 3.3 vCPU-minutes."]}}